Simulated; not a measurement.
{"formula": "AgFeO2", "space_group": "R-3m", "property": "surface energy and band edges", "of": {"face": "(1 1 -2 0)", "termination": "AgFeO2, with AgFeO2 at 1.52 Å beneath it as cut"}, "method": {"name": "r²SCAN+U (U = 2.5 eV on Fe) on a slab, with HSE06 for the band edges that are marked so", "program": "dft", "known_error": "Magnets with a gap are untested, and on ten faces of other crystals ionisation energies were on average 0.8 eV too low in r²SCAN and 0.4 eV off in HSE06, and up to 1.7 and 1.1 too low. No slab in those tests had a U."}, "notes": ["The slab was started in the crystal's magnetic order, and no other was tried at the face.", "The moments are sizes, for each element's outermost atoms, however deep those lie. Each is within a sphere whose radius is about 0.4 of its atom's shortest bond, so a change in that bond at the face changes the value by that alone.", "With a U, the d or f electrons at a face may have several states, and no other was sought.", "The slab is bare and stoichiometric. A learned potential (PET-OMat) chose its cut and starting positions, from which r²SCAN+U relaxed it, with its middle held. A reconstruction may have been missed.", "The remaining notes are on the crystal's structure and ground state.", "In our tests on oxides, the gap in r²SCAN with a U missed measured ones by 0.5 eV on average, and was about as often too wide as too narrow.", "r²SCAN+U can choose the wrong magnetic order, or give one to a crystal that really has none."], "caution": "The crystal's structure or ground state is in some doubt; see the notes after the results.", "values": {"surface_energy_J_per_m2": 1.03, "ionisation_energy_eV": 5.32, "electron_affinity_eV": 3.74, "ionisation_energy_hse06_eV": 5.82, "electron_affinity_hse06_eV": 3.44, "gap_at_face_eV": 1.57, "tensile_surface_stress_averaged_over_directions_N_per_m": 0.8, "outer_atoms_move_out_from_slab_middle_A": {"O": -0.01, "Fe": -0.21, "Ag": -0.07}, "moment_within_spheres_of_topmost_atoms_μB": {"Fe": 3.7}, "their_moment_within_spheres_in_the_crystal_μB": {"Fe": 4.01}}, "structure": {"cell": {"a": 3.043, "c": 18.672}, "sites": [["Ag", "3a", 0, 0, 0], ["Fe", "3b", 0, 0, 0.5], ["O", "6c", 0, 0, 0.1118]], "relaxed_in": "r²SCAN+U (U = 2.5 eV on Fe)", "starting_structure": "a measured one from the Crystallography Open Database", "slab": {"atoms": 176, "thickness_A": 16.7, "surface_cell": {"a": 10.56, "b": 12.57, "gamma": 98.1}}}, "ground_state": {"method": "r²SCAN+U", "program": "dft", "energy_above_hull_meV_per_atom": 0, "magnetic_order": "antiferromagnetic"}, "notes_on_the_results": {"notes": ["The cut breaks 12.2 Fe–O (2.03 Å) bonds per nm², besides 12.2 Ag–Ag (3.04 to 3.05 Å) contacts, for the two new faces together.", "The remaining notes are on the crystal's structure and ground state.", "In its magnetic order, a distortion strains the crystal by up to 0.2%, which is averaged out in the structure that is given."]}, "run_times": {"this_property": ["The learned potential PET-OMat, first guess at the structure, which DFT may not use (16 atoms): 10 s on 4 vCPUs (Intel Xeon).", "The learned potential PET-OMat, screening and relaxations of candidate slabs, 5 runs: from 11 s (at most 96 atoms) to 2.4 min (at most 96 atoms, 9 faces) on 16 vCPUs, summing to 6.3 min.", "r²SCAN+U relaxation in a fixed cell (80 atoms, 4 k-points, spin-polarised, cell with vacuum, 5 steps): 69 s on 16 vCPUs (AMD EPYC).", "r²SCAN+U single point (80 atoms, 9 k-points, spin-polarised, cell with vacuum): 5 s on one H100 GPU.", "r²SCAN+U single point (16 atoms, 90 k-points, spin-polarised): 32 s on 4 vCPUs (Intel Xeon 6975P-C).", "r²SCAN+U relaxation in a fixed cell, 5 runs (spin-polarised, cell with vacuum): from 85 s (112 atoms, 4 k-points, 2 steps) to 4.2 min (176 atoms, 4 k-points, 4 steps) on 16 vCPUs (AMD EPYC), summing to 11 min.", "r²SCAN+U single point, 13 runs (spin-polarised): from 16 s (16 atoms, 64 k-points) to 5.6 min (48 atoms, 126 k-points, cell with vacuum) on 16 vCPUs, summing to 20 min.", "r²SCAN+U single point (16 atoms, 63 k-points, spin-polarised): 31 s on 4 vCPUs (AMD EPYC).", "r²SCAN+U single point with band energies, 3 runs (spin-polarised, cell with vacuum): from 5.8 min (96 atoms, 12 k-points, bands at 20 k-points) to 8.8 min (176 atoms, 4 k-points, bands at 14 k-points) on 16 vCPUs (AMD EPYC), summing to 21 min.", "r²SCAN+U single point with band energies (16 atoms, 48 k-points, bands at 1 k-point, spin-polarised): 17 s on 4 vCPUs (AMD EPYC).", "HSE06 single point with band energies (16 atoms, 48 k-points, bands at 8 k-points, spin-polarised): 58 s on 16 vCPUs (AMD EPYC).", "HSE06 single point, 3 runs (spin-polarised, cell with vacuum): from 3.0 min (64 atoms, 4 k-points) to 6.9 min (112 atoms, 2 k-points) on 16 vCPUs (AMD EPYC), summing to 15 min.", "Together these used 20 vCPU-hours and 5 s of an H100.", "These runs were for 4 cuts of its faces together."]}}